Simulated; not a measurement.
{"step": "SiH3Br* → SiH2Br* + H*", "face": "Mo₃Si(110)", "about": "Part of a network of reactions for the thermal atomic layer deposition of Mo3Si on itself. The slab was cut from the crystal at rev-vdW-DF2's lattice (a = 4.891 Å), and is 6.7 Å thick, with its lowest 44% of atoms held and Si outermost. In rev-vdW-DF2 it had the lowest surface energy of 15 endings of 5 low-index faces that aren't polar, each in its smallest cell, at chemical potentials midway between those of the film's equilibria with its two neighbouring solids. In rev-vdW-DF2's tests of this slab with Cl, CO and an adatom, a finer k-mesh than the energies' moved an energy of adsorption by up to 0.008 eV (0.5%), a wider cell (where the site was the same) by 0.005 eV (0.3%), and more held layers by 0.05 eV (3.1%), where the percentages are of those energies' mean size.", "method": "Plane-wave PAW DFT in our DFT code. rev-vdW-DF2 made the structures and vibrations, from starts that learned potentials proposed, and r²SCAN+rVV10, optB88-vdW and RPBE are single points on those structures. optB88-vdW is close kin to rev-vdW-DF2, so their agreement shows little, and RPBE has no dispersion, so it binds large fragments too weakly. A star marks what is adsorbed. Each fragment is alone in its cell on a clean face, where a film that grows is crowded and rough. Energies are electronic, with no zero-point energy unless they say so. The slab is Mo48Si24, with its lowest 32 atoms held, in a cell of 1.35 nm² by 22.5 Å, with a dipole correction. Its k-mesh is 2×2 shifted for structures and 3×3 shifted for energies, which are extrapolated from a Gaussian smearing of 0.2 eV. Each energy had a search for lower electronic states. rev-vdW-DF2's also tested for a magnet, and the other methods have spin only where it found one. Wavenumbers are with the slab held still, so by the reduced mass the stretch of a bond to one of its atoms is too low, by up to about half where that atom is much the lighter. Reactants and products are each at their lowest found, and apart, from runs that aren't among those timed here. For a metal complex that any cycle doses, a whole silane, H2, O2, O3 and N2O, that is only among the forms in which it lands from the gas. Free molecules and solids were relaxed in rev-vdW-DF2 too, in cells and meshes of their own, and each method has one cutoff for them and the slab. Atoms count as bonded within 1.22 times the sum of their covalent radii plus 0.1 Å, and hollows of different stacking aren't told apart.", "search": "The learned potential PET-MAD began 18 scans and 40 guesses with the bonds half made, and refined the lowest, which it also tried at 24 other places. Another learned potential climbed from 32 copies of the lowest tops. DFT tried 3 of the lowest paths, and a lower one may exist. Moves between sites and conformers are taken to be faster than the step. One calculator jumped between all these structures, which is the likely cause of any warning on its trajectory's energy.", "known_errors": ["Against 15 barriers of small molecules on Ru, Rh, Ir and NiAl, derived from measurements (three are those of functionals that match molecular beams, one of them RPBE), the mean absolute error was 0.41 eV (46% of the mean size) in rev-vdW-DF2, 0.50 (55%) in r²SCAN+rVV10, 0.35 (39%) in optB88-vdW and 0.16 (18%) in RPBE. On average rev-vdW-DF2 put the 7 from the gas 0.56 eV (77%) too low, the 5 splittings on the surface 0.29 eV (31%) too low and the 3 recombinations 0.28 eV (22%) too high. In rev-vdW-DF2, 29 differences between them of over 0.2 eV (0.87 on average) were 58% off, and 86% had the right sign. So rev-vdW-DF2 missed our pass mark (0.2 eV and 25%, with differences under 50% off and 85% right in sign). RPBE met it. Trends between faces are barely tested. No measured case had a halogen, a precursor or a large ligand, or was on Mo or a silicide.", "A random 162 steps were searched again on PET-MAD alone, about three times as hard and from another seed. In rev-vdW-DF2 its top was over 0.1 eV lower (about 14% of a typical barrier) in 24, and that much higher in 11. Only 10 of the lower ones were converged saddles that lead to the products, and those were at most 0.5 eV lower.", "As a test of the program alone, VASP made r²SCAN+rVV10 single points on the same structures for 1099 steps of smaller fragments without spin. Its barriers differed from our DFT code's by a mean 0.004 eV (0.6% of their mean size), and by at most 0.03."], "outcome": "The top is a saddle that was converged on DFT's forces, with a negative curvature along its mode. DFT relaxations from its two sides gave the structures before and after it. Those could stop at 0.05 eV/Å, so either may be a shelf and no true minimum.", "top_above_the_reactants_eV": {"rev-vdW-DF2": 0.16, "r²SCAN+rVV10": 0.19, "optB88-vdW": 0.16, "RPBE": 0.16, "range": "0.03 eV, 18% of their mean size (0.03 eV without RPBE)"}, "top_above_the_free_molecule_eV": {"rev-vdW-DF2": -1.48, "r²SCAN+rVV10": -1.55, "optB88-vdW": -1.34, "RPBE": -0.77, "range": "0.78 eV, 61% of their mean size (0.21 eV without RPBE)", "signs": "agree"}, "reaction_energy_eV": {"rev-vdW-DF2": 0.22, "r²SCAN+rVV10": 0.28, "optB88-vdW": 0.24, "RPBE": 0.27, "range": "0.06 eV, 24% of their mean size (0.06 eV without RPBE)", "signs": "agree"}, "rates": {"about": "By transition-state theory, at kT/h over the highest in free energy of the top and the two sides, with no tunnelling, diffusion or count of equivalent paths. Where two fragments meet, a constant is per site, and is to be multiplied by both coverages. The adsorbate's atoms vibrate harmonically on a rigid slab, with imaginary modes and those under 50 cm⁻¹ raised to that, which understates the entropy of what is loosely bound.", "°C": [200, 300, 400], "forward": {"rev-vdW-DF2_zero_point_change_to_the_top_eV": -0.07, "rev-vdW-DF2_prefactor_over_the_top_at_300_°C_per_s": "1.1e+13", "log10_rate_constant_per_s": {"rev-vdW-DF2": [10.9, 11.3, 11.7], "r²SCAN+rVV10": [10.2, 10.8, 11.2], "optB88-vdW": [10.7, 11.2, 11.5], "RPBE": [10.4, 10.9, 11.3], "range": [0.7, 0.5, 0.5], "range_without_RPBE": [0.7, 0.5, 0.5]}}, "backward": "In every method its free energy only falls, so it's at the theory's ceiling of kT/h, about 1e13 per s.", "from_the_gas": {"about": "Of an ideal gas that is trapped at every collision, and then either leaves or takes this step, on 15 sites a nm².", "collisions_per_site_and_s_at_10_Pa": [7700.0, 7000.0, 6400.0], "log10_chance_per_collision": {"rev-vdW-DF2": [0.0, 0.0, 0.0], "r²SCAN+rVV10": [0.0, 0.0, 0.0], "optB88-vdW": [0.0, 0.0, 0.0], "RPBE": [0.0, 0.0, 0.0], "range": [0.0, 0.0, 0.0], "range_without_RPBE": [0.0, 0.0, 0.0]}}}, "in_rev-vdW-DF2": {"apart": {"SiH3Br*": "Si to 2 Mo and 2 Si; H to 1 Mo (×2)", "H*": "H to 3 Mo", "SiH2Br*": "Si to 2 Mo and 2 Si; H to 1 Mo"}, "along_the_path": {"before": {"eV_against_the_top_on_the_structures_mesh": -0.16, "parting_Si1–H4_Å": 1.71, "bonded": "Si to 2 Mo and 2 Si; H to 1 Mo (×2)"}, "top": {"eV_against_the_top_on_the_structures_mesh": 0.0, "parting_Si1–H4_Å": 2.32, "bonded": "Si to 2 Mo and 2 Si; H to 1 Mo (×2)"}, "after": {"eV_against_the_top_on_the_structures_mesh": -0.01, "parting_Si1–H4_Å": 2.58, "bonded": "Si to 2 Mo and 2 Si; H to 1 Mo; H to 1 Mo and 1 Si"}}, "at_the_top": {"bonds_to_the_slab_Å": {"Si1–Mo(s)": [2.5, 2.7], "Si1–Si(s)": [2.71, 2.74], "H2–Mo(s)": [1.86], "H4–Mo(s)": [1.8]}, "own_bonds_Å": {"Si1–H2": 1.67, "Si1–H3": 1.49, "Si1–Br5": 2.33}, "bader_charge_e": -0.58, "bader_charges_e": {"Si1": 1.53, "H2": -0.56, "H3": -0.62, "H4": -0.31, "Br5": -0.62}, "work_function_eV": {"clean": 4.7, "with_it": 4.93}, "d_band_centre_of_the_bonded_atoms_when_clean_eV": -0.28, "largest_move_of_a_slab_atom_Å": 0.16, "wavenumbers_cm-1": "421i 37 44 101 204 272 356 541 558 688 740 1270 1422 1550 2117", "structure_Å": "Si1 0.00 0.00 1.65; H2 0.52 -1.57 1.42; H3 -1.04 -0.25 2.70; H4 -0.88 2.07 1.12; Br5 1.78 0.58 3.04; Mo(s) 0.47 -1.64 -0.44; Mo(s) -0.33 1.34 -0.43; Si(s) -1.96 -0.81 -0.04; Si(s) 2.09 0.51 -0.04"}}, "notes": ["In rev-vdW-DF2, r²SCAN+rVV10, optB88-vdW, RPBE the top lies below the reactants or the products, so the barrier is only the rise to the higher of those."], "doubts": ["Some of these results are doubtful; see the notes after them."], "notes_on_the_results": {"doubts": ["On PET-MAD the molecule broke as it landed in 5 of 40 tries, so it probably also has a faster way to split than this one."]}, "run_times": ["a search for a fragment's poses with the learned potential PET-MAD (77 atoms): 320 s on 16 vCPUs (AMD EPYC).", "a search for a step's saddles with the learned potential PET-MAD (77 atoms): 745 s on 16 vCPUs (AMD EPYC).", "rev-vdW-DF2 search for a saddle and its ends in our DFT code, with the learned potential PET-MAD choosing the steps, 2 runs (77 atoms): 376 to 519 s each on 16 vCPUs (AMD EPYC).", "rev-vdW-DF2 relaxation of a slab in our DFT code (72 atoms): 31 s on 16 vCPUs (AMD EPYC).", "rev-vdW-DF2 single point on a slab in our DFT code, with a search for lower electronic states, 3 runs (72 to 77 atoms): 19 to 349 s each on 16 vCPUs (AMD EPYC).", "r²SCAN+rVV10 single point on a slab in our DFT code, with a search for lower electronic states, 2 runs (72 to 77 atoms): 95 to 243 s each on 16 vCPUs (AMD EPYC).", "optB88-vdW single point on a slab in our DFT code, with a search for lower electronic states, 2 runs (72 to 77 atoms): 30 to 56 s each on 16 vCPUs (AMD EPYC).", "RPBE single point on a slab in our DFT code, with a search for lower electronic states, 2 runs (72 to 77 atoms): 39 to 52 s each on 16 vCPUs (AMD EPYC).", "searches for saddles and their ends with a learned potential, and not DFT (77 atoms): 16 s on one shared H100.", "rev-vdW-DF2 force constants of an adsorbate by finite differences in our DFT code (77 atoms): 918 s on 16 vCPUs (Intel Xeon)."]}